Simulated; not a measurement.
{"material": "amorphous Mg₀.₅Zr₀.₅O₀.₉₁N₀.₃₉ on GaN", "family": "amorphous insulators on GaN and silicon carbide", "design": {"channel": "GaN", "host": "Zr", "guest": "Mg", "share": 0.5, "nitrogen": 0.3}, "what": "one periodic stack of amorphous Mg₀.₅Zr₀.₅O₀.₉₁N₀.₃₉ and GaN(0001), with two interfaces", "formula": "Ga120Mg26Zr26H18N142O54", "method": "Quenched from the melt with the learned potential PET-MAD, and partly relaxed in r²SCAN with the channel's inner planes held. The barriers use this stack's line-up, HSE06 edges for the channel, and dielectric-dependent PBE0 edges for the vibrating glass. The channel is two mirrored halves, whose backs are capped with hydrogen and face each other across a gap.", "check_against_measurements": {"summary": "Barriers for holes were compared with 18 photoemission values from three groups, mostly of simple oxides on GaN. A change of insulator within one group's values was 0.63 eV off, against 1.03 eV for predicting no change, but among the metal oxides alone it was hardly better than predicting no change. Barriers for electrons failed the same check (1.6 eV off, no better than no change), and oxynitrides, the interface's own dipole and the other properties are unchecked.", "properties": {"barrier for holes": {"bar": "missed, with an error in a change of 0.63 eV, where 0.5 was allowed and predicting no change gives 1.03", "least_change_taken_as_resolved": "0.65 eV"}}, "failed": {"barrier for electrons": "an error in a change of 1.63 eV, against a bar of 0.50 and 1.60 for predicting no change"}}, "known_limit": "Against 12 measured cases on GaN and SiC, ten of this method's conduction edges were within about 0.8 eV, as often high as low. MgO's was about 3 eV too low, and that of an oxide of Al and Ti 1.5 eV too high. So a change in the barrier for electrons between insulators was no better than predicting none.", "caveats": ["By our own rule, a cell is partly crystallised if its cations' strongest Bragg peak is over half a perfect crystal's. Glassy ones have 0.15 to 0.4 of it, and some lie between.", "The hybrid's gaps of these glasses can miss those of real films by about 2 eV either way. Silica's is 9.9 eV against a measured 8.9 (Afanas'ev and Stesmans, 2000), and MgO's barriers on GaN are 2.3 eV for holes and 0.1 for electrons, against a measured 1.2 and 2.8 (Supardan and colleagues, 2019)."], "why_null": "On GaN, this method put the conduction edge about 3 eV too low for MgO, and 1.5 eV too high for an oxide of Al and Ti, so it gives no barrier for electrons for insulators like those.", "against_photoemission": "This very pair wasn't compared. In the check's MgO on GaN, the insulator's conduction edge over the channel's valence edge is 2.91 eV below one group's measured value, and the barrier for holes is 1.12 eV above one group's measured value. In the check's ZrO₂ on GaN, the insulator's conduction edge over the channel's valence edge is 0.32 eV below one group's measured value, and the barrier for holes is 0.75 eV above one group's measured value. Nitrogen moves the valence edge, and this design may miss by another amount.", "quench_ps": 13.8, "partly_crystallised": false, "strongest_bragg_peak_of_the_cations": 0.374, "barriers_ev": {"electrons": null, "holes": 0.12}, "r2scan_gap_at_one_k_point_ev": 1.484, "largest_force_left_ev_angstrom": 0.09, "structure_from_learned_potential": {"lattice_angstrom": [[9.567, 5.524, 0.0], [-9.567, 5.524, 0.0], [0.0, 0.0, 46.698]], "sites_fractional": [["Ga", 0.0032, 0.502, 0.5998], ["Ga", 0.1691, 0.8373, 0.5994], ["Ga", 0.0049, 0.0037, 0.6001], ["Ga", 0.1732, 0.3385, 0.6013], ["Ga", 0.3371, 0.6687, 0.6007], ["Ga", 0.3371, 0.1714, 0.602], ["Ga", 0.5011, 0.5016, 0.6009], ["Ga", 0.6682, 0.8369, 0.5992], ["Ga", 0.5024, 0.0034, 0.5993], ["Ga", 0.6685, 0.3353, 0.6021], ["Ga", 0.8383, 0.6741, 0.5995], ["Ga", 0.8362, 0.1732, 0.6008], ["N", 0.1695, 0.6689, 0.587], ["N", 0.336, 0.0053, 0.5874], ["N", 0.1714, 0.1719, 0.5874], ["N", 0.3364, 0.5023, 0.5868], ["N", 0.5018, 0.836, 0.5862], ["N", 0.5033, 0.3364, 0.5875], ["N", 0.6675, 0.669, 0.5871], ["N", 0.836, 0.0053, 0.5874], ["N", 0.6703, 0.1711, 0.5869], ["N", 0.8358, 0.5027, 0.5873], ["N", 0.0037, 0.8382, 0.5856], ["N", 0.0049, 0.3358, 0.5876], ["Ga", 0.1671, 0.6669, 0.5451], ["Ga", 0.3336, 0.0012, 0.5452], ["Ga", 0.1678, 0.1676, 0.5454], ["Ga", 0.3337, 0.5001, 0.5451], ["Ga", 0.5, 0.8334, 0.5447], ["Ga", 0.5004, 0.3335, 0.5456], ["Ga", 0.6664, 0.6665, 0.545], ["Ga", 0.8339, 0.0009, 0.5452], ["Ga", 0.6674, 0.1677, 0.5451], ["Ga", 0.8332, 0.4999, 0.5453], ["Ga", 0.0004, 0.8339, 0.5445], ["Ga", 0.0009, 0.3334, 0.5452], ["N", 0.0, 0.5, 0.5315], ["N", 0.1667, 0.8333, 0.5315], ["N", 0.0, 0.0, 0.5315], ["N", 0.1667, 0.3333, 0.5315], ["N", 0.3333, 0.6667, 0.5315], ["N", 0.3333, 0.1667, 0.5315], ["N", 0.5, 0.5, 0.5315], ["N", 0.6667, 0.8333, 0.5315], ["N", 0.5, 0.0, 0.5315], ["N", 0.6667, 0.3333, 0.5315], ["N", 0.8333, 0.6667, 0.5315], ["N", 0.8333, 0.1667, 0.5315], ["Ga", 0.0, 0.5, 0.4896], ["Ga", 0.1667, 0.8333, 0.4896], ["Ga", 0.0, 0.0, 0.4896], ["Ga", 0.1667, 0.3333, 0.4896], ["Ga", 0.3333, 0.6667, 0.4896], ["Ga", 0.3333, 0.1667, 0.4896], ["Ga", 0.5, 0.5, 0.4896], ["Ga", 0.6667, 0.8333, 0.4896], ["Ga", 0.5, 0.0, 0.4896], ["Ga", 0.6667, 0.3333, 0.4896], ["Ga", 0.8333, 0.6667, 0.4896], ["Ga", 0.8333, 0.1667, 0.4896], ["N", 0.1667, 0.6667, 0.4759], ["N", 0.3333, 1.0, 0.4759], ["N", 0.1667, 0.1667, 0.4759], ["N", 0.3333, 0.5, 0.4759], ["N", 0.5, 0.8333, 0.4759], ["N", 0.5, 0.3333, 0.4759], ["N", 0.6667, 0.6667, 0.4759], ["N", 0.8333, 1.0, 0.4759], ["N", 0.6667, 0.1667, 0.4759], ["N", 0.8333, 0.5, 0.4759], ["N", 0.0, 0.8333, 0.4759], ["N", 1.0, 0.3333, 0.4759], ["Ga", 0.1667, 0.6667, 0.434], ["Ga", 0.3333, 1.0, 0.434], ["Ga", 0.1667, 0.1667, 0.434], ["Ga", 0.3333, 0.5, 0.434], ["Ga", 0.5, 0.8333, 0.434], ["Ga", 0.5, 0.3333, 0.434], ["Ga", 0.6667, 0.6667, 0.434], ["Ga", 0.8333, 1.0, 0.434], ["Ga", 0.6667, 0.1667, 0.434], ["Ga", 0.8333, 0.5, 0.434], ["Ga", 0.0, 0.8333, 0.434], ["Ga", 1.0, 0.3333, 0.434], ["N", 0.0, 0.5, 0.4203], ["N", 0.1667, 0.8333, 0.4203], ["N", 0.0, 0.0, 0.4203], ["N", 0.1667, 0.3333, 0.4203], ["N", 0.3333, 0.6667, 0.4203], ["N", 0.3333, 0.1667, 0.4203], ["N", 0.5, 0.5, 0.4203], ["N", 0.6667, 0.8333, 0.4203], ["N", 0.5, 0.0, 0.4203], ["N", 0.6667, 0.3333, 0.4203], ["N", 0.8333, 0.6667, 0.4203], ["N", 0.8333, 0.1667, 0.4203], ["Ga", 0.0, 0.5, 0.3784], ["Ga", 0.1667, 0.8333, 0.3784], ["Ga", 0.0, 0.0, 0.3784], ["Ga", 0.1667, 0.3333, 0.3784], ["Ga", 0.3333, 0.6667, 0.3784], ["Ga", 0.3333, 0.1667, 0.3784], ["Ga", 0.5, 0.5, 0.3784], ["Ga", 0.6667, 0.8333, 0.3784], ["Ga", 0.5, 0.0, 0.3784], ["Ga", 0.6667, 0.3333, 0.3784], ["Ga", 0.8333, 0.6667, 0.3784], ["Ga", 0.8333, 0.1667, 0.3784], ["N", 0.1667, 0.6667, 0.3647], ["N", 0.3333, 1.0, 0.3647], ["N", 0.1667, 0.1667, 0.3647], ["N", 0.3333, 0.5, 0.3647], ["N", 0.5, 0.8333, 0.3647], ["N", 0.5, 0.3333, 0.3647], ["N", 0.6667, 0.6667, 0.3647], ["N", 0.8333, 1.0, 0.3647], ["N", 0.6667, 0.1667, 0.3647], ["N", 0.8333, 0.5, 0.3647], ["N", 0.0, 0.8333, 0.3647], ["N", 1.0, 0.3333, 0.3647], ["H", 0.3333, 1.0, 0.3428], ["H", 0.1667, 0.1667, 0.3428], ["H", 0.3333, 0.5, 0.3428], ["H", 0.5, 0.8333, 0.3428], ["H", 0.6667, 0.6667, 0.3428], ["H", 0.6667, 0.1667, 0.3428], ["H", 0.8333, 0.5, 0.3428], ["H", 0.0, 0.8333, 0.3428], ["H", 1.0, 0.3333, 0.3428], ["Ga", 0.0002, 0.5035, 0.9997], ["Ga", 0.1676, 0.8389, 0.0007], ["Ga", 0.997, 0.9971, 0.0062], ["Ga", 0.1656, 0.3349, 0.0019], ["Ga", 0.3334, 0.6649, 0.0085], ["Ga", 0.3336, 0.1664, 0.0003], ["Ga", 0.5024, 0.4995, 0.999], ["Ga", 0.6608, 0.8258, 0.9935], ["Ga", 0.4937, 0.9963, 0.0003], ["Ga", 0.6666, 0.333, 0.9984], ["Ga", 0.8289, 0.6651, 0.9973], ["Ga", 0.8323, 0.1654, 0.9978], ["N", 0.1664, 0.6677, 0.0142], ["N", 0.3334, 0.0029, 0.0152], ["N", 0.1638, 0.1663, 0.0142], ["N", 0.3343, 0.498, 0.015], ["N", 0.5022, 0.8317, 0.0134], ["N", 0.5006, 0.3328, 0.0136], ["N", 0.666, 0.6686, 0.0127], ["N", 0.827, 0.9952, 0.0119], ["N", 0.6661, 0.1643, 0.013], ["N", 0.8339, 0.5021, 0.0128], ["N", 0.9932, 0.8288, 0.0144], ["N", 0.9973, 0.3343, 0.0133], ["Ga", 0.1647, 0.6666, 0.0566], ["Ga", 0.334, 0.0009, 0.0561], ["Ga", 0.1677, 0.1672, 0.0565], ["Ga", 0.3345, 0.4983, 0.0569], ["Ga", 0.5034, 0.8356, 0.0559], ["Ga", 0.501, 0.3335, 0.0552], ["Ga", 0.6672, 0.6678, 0.0544], ["Ga", 0.8302, 0.9991, 0.0551], ["Ga", 0.6669, 0.1672, 0.0548], ["Ga", 0.8326, 0.5003, 0.0549], ["Ga", 0.9982, 0.8308, 0.0563], ["Ga", 0.9986, 0.3332, 0.0554], ["N", 0.0, 0.5, 0.0693], ["N", 0.1667, 0.8333, 0.0693], ["N", 0.0, 0.0, 0.0693], ["N", 0.1667, 0.3333, 0.0693], ["N", 0.3333, 0.6667, 0.0693], ["N", 0.3333, 0.1667, 0.0693], ["N", 0.5, 0.5, 0.0693], ["N", 0.6667, 0.8333, 0.0693], ["N", 0.5, 0.0, 0.0693], ["N", 0.6667, 0.3333, 0.0693], ["N", 0.8333, 0.6667, 0.0693], ["N", 0.8333, 0.1667, 0.0693], ["Ga", 0.0, 0.5, 0.1112], ["Ga", 0.1667, 0.8333, 0.1112], ["Ga", 0.0, 0.0, 0.1112], ["Ga", 0.1667, 0.3333, 0.1112], ["Ga", 0.3333, 0.6667, 0.1112], ["Ga", 0.3333, 0.1667, 0.1112], ["Ga", 0.5, 0.5, 0.1112], ["Ga", 0.6667, 0.8333, 0.1112], ["Ga", 0.5, 0.0, 0.1112], ["Ga", 0.6667, 0.3333, 0.1112], ["Ga", 0.8333, 0.6667, 0.1112], ["Ga", 0.8333, 0.1667, 0.1112], ["N", 0.1667, 0.6667, 0.1249], ["N", 0.3333, 1.0, 0.1249], ["N", 0.1667, 0.1667, 0.1249], ["N", 0.3333, 0.5, 0.1249], ["N", 0.5, 0.8333, 0.1249], ["N", 0.5, 0.3333, 0.1249], ["N", 0.6667, 0.6667, 0.1249], ["N", 0.8333, 1.0, 0.1249], ["N", 0.6667, 0.1667, 0.1249], ["N", 0.8333, 0.5, 0.1249], ["N", 0.0, 0.8333, 0.1249], ["N", 1.0, 0.3333, 0.1249], ["Ga", 0.1667, 0.6667, 0.1668], ["Ga", 0.3333, 1.0, 0.1668], ["Ga", 0.1667, 0.1667, 0.1668], ["Ga", 0.3333, 0.5, 0.1668], ["Ga", 0.5, 0.8333, 0.1668], ["Ga", 0.5, 0.3333, 0.1668], ["Ga", 0.6667, 0.6667, 0.1668], ["Ga", 0.8333, 1.0, 0.1668], ["Ga", 0.6667, 0.1667, 0.1668], ["Ga", 0.8333, 0.5, 0.1668], ["Ga", 0.0, 0.8333, 0.1668], ["Ga", 1.0, 0.3333, 0.1668], ["N", 0.0, 0.5, 0.1806], ["N", 0.1667, 0.8333, 0.1806], ["N", 0.0, 0.0, 0.1806], ["N", 0.1667, 0.3333, 0.1806], ["N", 0.3333, 0.6667, 0.1806], ["N", 0.3333, 0.1667, 0.1806], ["N", 0.5, 0.5, 0.1806], ["N", 0.6667, 0.8333, 0.1806], ["N", 0.5, 0.0, 0.1806], ["N", 0.6667, 0.3333, 0.1806], ["N", 0.8333, 0.6667, 0.1806], ["N", 0.8333, 0.1667, 0.1806], ["Ga", 0.0, 0.5, 0.2225], ["Ga", 0.1667, 0.8333, 0.2225], ["Ga", 0.0, 0.0, 0.2225], ["Ga", 0.1667, 0.3333, 0.2225], ["Ga", 0.3333, 0.6667, 0.2225], ["Ga", 0.3333, 0.1667, 0.2225], ["Ga", 0.5, 0.5, 0.2225], ["Ga", 0.6667, 0.8333, 0.2225], ["Ga", 0.5, 0.0, 0.2225], ["Ga", 0.6667, 0.3333, 0.2225], ["Ga", 0.8333, 0.6667, 0.2225], ["Ga", 0.8333, 0.1667, 0.2225], ["N", 0.1667, 0.6667, 0.2362], ["N", 0.3333, 1.0, 0.2362], ["N", 0.1667, 0.1667, 0.2362], ["N", 0.3333, 0.5, 0.2362], ["N", 0.5, 0.8333, 0.2362], ["N", 0.5, 0.3333, 0.2362], ["N", 0.6667, 0.6667, 0.2362], ["N", 0.8333, 1.0, 0.2362], ["N", 0.6667, 0.1667, 0.2362], ["N", 0.8333, 0.5, 0.2362], ["N", 0.0, 0.8333, 0.2362], ["N", 1.0, 0.3333, 0.2362], ["H", 0.3333, 1.0, 0.258], ["H", 0.1667, 0.1667, 0.258], ["H", 0.3333, 0.5, 0.258], ["H", 0.5, 0.8333, 0.258], ["H", 0.6667, 0.6667, 0.258], ["H", 0.6667, 0.1667, 0.258], ["H", 0.8333, 0.5, 0.258], ["H", 0.0, 0.8333, 0.258], ["H", 1.0, 0.3333, 0.258], ["N", 0.8465, 0.686, 0.6401], ["O", 0.6844, 0.5205, 0.685], ["O", 0.3092, 0.1774, 0.9614], ["Zr", 0.7522, 0.7754, 0.7739], ["N", 0.275, 0.316, 0.8573], ["O", 0.0229, 0.035, 0.85], ["Mg", 0.325, 0.9724, 0.8173], ["Zr", 0.8092, 0.9193, 0.859], ["O", 0.516, 0.0027, 0.6388], ["Mg", 0.6602, 0.1366, 0.7853], ["Mg", 0.004, 0.4743, 0.8747], ["O", 0.1654, 0.0162, 0.6958], ["Mg", 0.6253, 0.6148, 0.83], ["O", 0.8397, 0.329, 0.8522], ["O", 0.6912, 0.8211, 0.8127], ["N", 0.671, 0.3358, 0.6429], ["Zr", 0.5152, 0.3292, 0.8004], ["O", 0.6481, 0.9681, 0.8546], ["O", 0.168, 0.5247, 0.6894], ["O", 0.471, 0.6403, 0.8477], ["Mg", 0.6439, 0.148, 0.9468], ["O", 0.6804, 0.327, 0.9595], ["N", 0.33, 0.6824, 0.7957], ["Mg", 0.9584, 0.1183, 0.7768], ["N", 0.2578, 0.8625, 0.7409], ["O", 0.7841, 0.413, 0.7322], ["N", 0.8438, 0.1668, 0.9567], ["Zr", 0.8138, 0.9928, 0.9279], ["N", 0.4934, 0.4963, 0.9592], ["Mg", 0.1805, 0.1726, 0.8257], ["N", 0.1558, 0.8574, 0.9628], ["Zr", 0.5021, 0.8315, 0.8235], ["O", 0.102, 0.8258, 0.9051], ["O", 0.3429, 0.1946, 0.6419], ["N", 0.0236, 0.0557, 0.929], ["Mg", 0.1696, 0.6698, 0.6572], ["Zr", 0.9663, 0.3304, 0.8198], ["Zr", 0.3344, 0.5095, 0.6704], ["N", 0.4947, 0.9784, 0.8013], ["O", 0.1595, 0.8291, 0.639], ["O", 0.8424, 0.1865, 0.6422], ["Zr", 0.8383, 0.5192, 0.6588], ["O", 0.8151, 0.7385, 0.8511], ["Mg", 0.1764, 0.1783, 0.662], ["Mg", 0.8202, 0.4838, 0.9376], ["O", 0.1851, 0.3505, 0.6423], ["O", 0.9091, 0.1309, 0.7376], ["O", 0.008, 0.6439, 0.8579], ["Mg", 0.4413, 0.8836, 0.7623], ["O", 0.0153, 0.1712, 0.685], ["Zr", 0.0189, 0.8474, 0.6634], ["N", 0.9578, 0.9313, 0.7623], ["Mg", 0.6661, 0.6687, 0.6591], ["O", 0.0157, 0.5171, 0.9587], ["Mg", 0.0219, 0.343, 0.6625], ["Mg", 0.817, 0.5923, 0.7194], ["O", 0.5134, 0.1811, 0.6938], ["Mg", 0.2249, 0.789, 0.8823], ["Zr", 0.9948, 0.028, 0.7198], ["Zr", 0.3353, 0.995, 0.7078], ["Zr", 0.3021, 0.4839, 0.7921], ["O", 0.9885, 0.6534, 0.7477], ["Mg", 0.1452, 0.7088, 0.9387], ["N", 0.3453, 0.6717, 0.6409], ["Mg", 0.6546, 0.1593, 0.6614], ["N", 0.8811, 0.1113, 0.8866], ["Zr", 0.0063, 0.3397, 0.9386], ["O", 0.6676, 0.6285, 0.7383], ["Mg", 0.6047, 0.2577, 0.7337], ["Zr", 0.645, 0.6287, 0.9312], ["Zr", 0.7107, 0.1411, 0.8784], ["Zr", 0.4424, 0.3071, 0.8778], ["Mg", 0.0841, 0.8362, 0.7665], ["O", 0.9027, 0.393, 0.9095], ["N", 0.4901, 0.4983, 0.7903], ["O", 0.5935, 0.4244, 0.841], ["N", 0.0078, 0.0046, 0.6404], ["Zr", 0.1732, 0.9993, 0.9344], ["O", 0.6313, 0.0262, 0.9139], ["O", 0.5957, 0.2429, 0.8819], ["N", 0.1462, 0.4866, 0.8454], ["N", 0.3775, 0.3783, 0.6956], ["Zr", 0.3175, 0.503, 0.873], ["O", 0.8033, 0.6406, 0.9577], ["Mg", 0.6618, 0.7736, 0.7147], ["O", 0.517, 0.6867, 0.6865], ["O", 0.0026, 0.4952, 0.6407], ["Zr", 0.3289, 0.3468, 0.9378], ["O", 0.1167, 0.2751, 0.8], ["O", 0.671, 0.8421, 0.6402], ["O", 0.683, 0.3213, 0.789], ["O", 0.7707, 0.8238, 0.8987], ["O", 0.6714, 0.0093, 0.6864], ["O", 0.342, 0.1556, 0.8154], ["O", 0.8343, 0.1547, 0.7993], ["O", 0.1598, 0.3638, 0.9069], ["Zr", 0.5031, 0.335, 0.6676], ["Zr", 0.4583, 0.4526, 0.7379], ["Mg", 0.8458, 0.4919, 0.7719], ["O", 0.9964, 0.4934, 0.7974], ["Mg", 0.7403, 0.4344, 0.868], ["N", 0.4624, 0.4738, 0.9015], ["O", 0.5708, 0.0745, 0.7441], ["O", 0.4974, 0.5025, 0.6416], ["O", 0.7642, 0.5539, 0.9033], ["N", 0.6513, 0.8145, 0.952], ["Mg", 0.9124, 0.7291, 0.8874], ["Mg", 0.4826, 0.85, 0.934], ["Mg", 0.9422, 0.7261, 0.8254], ["O", 0.1776, 0.3634, 0.9626], ["Zr", 0.4907, 0.8403, 0.6626], ["O", 0.2938, 0.4693, 0.75], ["N", 0.2876, 0.1695, 0.904], ["O", 0.8085, 0.6452, 0.7933], ["N", 0.854, 0.8751, 0.6936], ["N", 0.0039, 0.6695, 0.6887], ["Mg", 0.7122, 0.0433, 0.7281], ["O", 0.3215, 0.8295, 0.6871], ["O", 0.2981, 0.7217, 0.9131], ["Zr", 0.1284, 0.6626, 0.7193], ["O", 0.1277, 0.8207, 0.8068], ["Zr", 0.1677, 0.658, 0.821], ["Zr", 0.1012, 0.1678, 0.8879], ["Zr", 0.8477, 0.0151, 0.6614], ["O", 0.6385, 0.858, 0.7491], ["O", 0.3207, 0.825, 0.8461], ["O", 0.4845, 0.9825, 0.9618], ["O", 0.4616, 0.2879, 0.7529]]}, "structure_after_r2scan": {"lattice_angstrom": [[9.567, 5.524, 0.0], [-9.567, 5.524, 0.0], [0.0, 0.0, 46.698]], "sites_fractional": [["Ga", 0.0027, 0.5007, 0.6003], ["Ga", 0.1688, 0.8358, 0.5999], ["Ga", 0.0045, 0.0022, 0.6011], ["Ga", 0.1723, 0.3369, 0.6018], ["Ga", 0.3363, 0.6675, 0.6012], ["Ga", 0.3363, 0.1706, 0.6024], ["Ga", 0.5003, 0.5002, 0.6012], ["Ga", 0.668, 0.8358, 0.5994], ["Ga", 0.5025, 0.0025, 0.5992], ["Ga", 0.6678, 0.3341, 0.6024], ["Ga", 0.8386, 0.6734, 0.6], ["Ga", 0.8358, 0.1719, 0.6012], ["N", 0.1689, 0.6679, 0.5871], ["N", 0.3356, 0.0044, 0.5875], ["N", 0.1707, 0.1707, 0.5876], ["N", 0.3357, 0.5009, 0.587], ["N", 0.5016, 0.8348, 0.5863], ["N", 0.5025, 0.3353, 0.5876], ["N", 0.6672, 0.6679, 0.5872], ["N", 0.8361, 0.0044, 0.5876], ["N", 0.6705, 0.1704, 0.5869], ["N", 0.8357, 0.5019, 0.5874], ["N", 0.0041, 0.8376, 0.5858], ["N", 0.0045, 0.3348, 0.5877], ["Ga", 0.167, 0.6668, 0.5453], ["Ga", 0.3334, 0.0011, 0.5455], ["Ga", 0.1676, 0.1675, 0.5458], ["Ga", 0.3336, 0.4999, 0.5454], ["Ga", 0.4999, 0.8332, 0.5449], ["Ga", 0.5004, 0.3335, 0.5458], ["Ga", 0.6664, 0.6663, 0.5453], ["Ga", 0.834, 0.001, 0.5455], ["Ga", 0.6676, 0.1678, 0.5453], ["Ga", 0.8333, 0.4999, 0.5456], ["Ga", 0.0004, 0.834, 0.5448], ["Ga", 0.0009, 0.3334, 0.5455], ["N", 0.0, 0.5, 0.5315], ["N", 0.1667, 0.8333, 0.5315], ["N", 0.0, 0.0, 0.5315], ["N", 0.1667, 0.3333, 0.5315], ["N", 0.3333, 0.6667, 0.5315], ["N", 0.3333, 0.1667, 0.5315], ["N", 0.5, 0.5, 0.5315], ["N", 0.6667, 0.8333, 0.5315], ["N", 0.5, 0.0, 0.5315], ["N", 0.6667, 0.3333, 0.5315], ["N", 0.8333, 0.6667, 0.5315], ["N", 0.8333, 0.1667, 0.5315], ["Ga", 0.0, 0.5, 0.4896], ["Ga", 0.1667, 0.8333, 0.4896], ["Ga", 0.0, 0.0, 0.4896], ["Ga", 0.1667, 0.3333, 0.4896], ["Ga", 0.3333, 0.6667, 0.4896], ["Ga", 0.3333, 0.1667, 0.4896], ["Ga", 0.5, 0.5, 0.4896], ["Ga", 0.6667, 0.8333, 0.4896], ["Ga", 0.5, 0.0, 0.4896], ["Ga", 0.6667, 0.3333, 0.4896], ["Ga", 0.8333, 0.6667, 0.4896], ["Ga", 0.8333, 0.1667, 0.4896], ["N", 0.1667, 0.6667, 0.4759], ["N", 0.3333, 1.0, 0.4759], ["N", 0.1667, 0.1667, 0.4759], ["N", 0.3333, 0.5, 0.4759], ["N", 0.5, 0.8333, 0.4759], ["N", 0.5, 0.3333, 0.4759], ["N", 0.6667, 0.6667, 0.4759], ["N", 0.8333, 1.0, 0.4759], ["N", 0.6667, 0.1667, 0.4759], ["N", 0.8333, 0.5, 0.4759], ["N", 0.0, 0.8333, 0.4759], ["N", 1.0, 0.3333, 0.4759], ["Ga", 0.1667, 0.6667, 0.434], ["Ga", 0.3333, 1.0, 0.434], ["Ga", 0.1667, 0.1667, 0.434], ["Ga", 0.3333, 0.5, 0.434], ["Ga", 0.5, 0.8333, 0.434], ["Ga", 0.5, 0.3333, 0.434], ["Ga", 0.6667, 0.6667, 0.434], ["Ga", 0.8333, 1.0, 0.434], ["Ga", 0.6667, 0.1667, 0.434], ["Ga", 0.8333, 0.5, 0.434], ["Ga", 0.0, 0.8333, 0.434], ["Ga", 1.0, 0.3333, 0.434], ["N", 0.0, 0.5, 0.4203], ["N", 0.1667, 0.8333, 0.4203], ["N", 0.0, 0.0, 0.4203], ["N", 0.1667, 0.3333, 0.4203], ["N", 0.3333, 0.6667, 0.4203], ["N", 0.3333, 0.1667, 0.4203], ["N", 0.5, 0.5, 0.4203], ["N", 0.6667, 0.8333, 0.4203], ["N", 0.5, 0.0, 0.4203], ["N", 0.6667, 0.3333, 0.4203], ["N", 0.8333, 0.6667, 0.4203], ["N", 0.8333, 0.1667, 0.4203], ["Ga", 0.0, 0.5, 0.3784], ["Ga", 0.1667, 0.8333, 0.3784], ["Ga", 0.0, 0.0, 0.3784], ["Ga", 0.1667, 0.3333, 0.3784], ["Ga", 0.3333, 0.6667, 0.3784], ["Ga", 0.3333, 0.1667, 0.3784], ["Ga", 0.5, 0.5, 0.3784], ["Ga", 0.6667, 0.8333, 0.3784], ["Ga", 0.5, 0.0, 0.3784], ["Ga", 0.6667, 0.3333, 0.3784], ["Ga", 0.8333, 0.6667, 0.3784], ["Ga", 0.8333, 0.1667, 0.3784], ["N", 0.1667, 0.6667, 0.3647], ["N", 0.3333, 1.0, 0.3647], ["N", 0.1667, 0.1667, 0.3647], ["N", 0.3333, 0.5, 0.3647], ["N", 0.5, 0.8333, 0.3647], ["N", 0.5, 0.3333, 0.3647], ["N", 0.6667, 0.6667, 0.3647], ["N", 0.8333, 1.0, 0.3647], ["N", 0.6667, 0.1667, 0.3647], ["N", 0.8333, 0.5, 0.3647], ["N", 0.0, 0.8333, 0.3647], ["N", 1.0, 0.3333, 0.3647], ["H", 0.3333, 1.0, 0.3428], ["H", 0.1667, 0.1667, 0.3428], ["H", 0.3333, 0.5, 0.3428], ["H", 0.5, 0.8333, 0.3428], ["H", 0.6667, 0.6667, 0.3428], ["H", 0.6667, 0.1667, 0.3428], ["H", 0.8333, 0.5, 0.3428], ["H", 0.0, 0.8333, 0.3428], ["H", 1.0, 0.3333, 0.3428], ["Ga", 0.9986, 0.5009, 0.9997], ["Ga", 0.1662, 0.8368, 0.0005], ["Ga", 0.9967, 0.9956, 0.0052], ["Ga", 0.164, 0.3332, 0.0016], ["Ga", 0.3323, 0.6636, 0.008], ["Ga", 0.3321, 0.1645, 0.0001], ["Ga", 0.5003, 0.4968, 0.9986], ["Ga", 0.6587, 0.8227, 0.9935], ["Ga", 0.4924, 0.9943, 0.0002], ["Ga", 0.6647, 0.3299, 0.9984], ["Ga", 0.8272, 0.6622, 0.9971], ["Ga", 0.8304, 0.1626, 0.9971], ["N", 0.1651, 0.6653, 0.0143], ["N", 0.3322, 0.0013, 0.0152], ["N", 0.163, 0.1653, 0.0142], ["N", 0.3329, 0.4966, 0.0147], ["N", 0.5011, 0.8301, 0.0135], ["N", 0.4992, 0.3306, 0.0135], ["N", 0.6642, 0.6655, 0.0126], ["N", 0.8264, 0.9934, 0.0116], ["N", 0.665, 0.1622, 0.013], ["N", 0.8322, 0.4993, 0.0128], ["N", 0.9916, 0.827, 0.0143], ["N", 0.9957, 0.3318, 0.0132], ["Ga", 0.1646, 0.6663, 0.0564], ["Ga", 0.3339, 0.0009, 0.0559], ["Ga", 0.1673, 0.1669, 0.0562], ["Ga", 0.3343, 0.4982, 0.0566], ["Ga", 0.5031, 0.8353, 0.0557], ["Ga", 0.5007, 0.3332, 0.055], ["Ga", 0.6669, 0.6674, 0.0542], ["Ga", 0.8303, 0.9989, 0.0547], ["Ga", 0.6668, 0.1669, 0.0546], ["Ga", 0.8324, 0.5001, 0.0547], ["Ga", 0.9978, 0.8308, 0.0559], ["Ga", 0.9983, 0.3328, 0.0551], ["N", 0.0, 0.5, 0.0693], ["N", 0.1667, 0.8333, 0.0693], ["N", 0.0, 0.0, 0.0693], ["N", 0.1667, 0.3333, 0.0693], ["N", 0.3333, 0.6667, 0.0693], ["N", 0.3333, 0.1667, 0.0693], ["N", 0.5, 0.5, 0.0693], ["N", 0.6667, 0.8333, 0.0693], ["N", 0.5, 0.0, 0.0693], ["N", 0.6667, 0.3333, 0.0693], ["N", 0.8333, 0.6667, 0.0693], ["N", 0.8333, 0.1667, 0.0693], ["Ga", 0.0, 0.5, 0.1112], ["Ga", 0.1667, 0.8333, 0.1112], ["Ga", 0.0, 0.0, 0.1112], ["Ga", 0.1667, 0.3333, 0.1112], ["Ga", 0.3333, 0.6667, 0.1112], ["Ga", 0.3333, 0.1667, 0.1112], ["Ga", 0.5, 0.5, 0.1112], ["Ga", 0.6667, 0.8333, 0.1112], ["Ga", 0.5, 0.0, 0.1112], ["Ga", 0.6667, 0.3333, 0.1112], ["Ga", 0.8333, 0.6667, 0.1112], ["Ga", 0.8333, 0.1667, 0.1112], ["N", 0.1667, 0.6667, 0.1249], ["N", 0.3333, 1.0, 0.1249], ["N", 0.1667, 0.1667, 0.1249], ["N", 0.3333, 0.5, 0.1249], ["N", 0.5, 0.8333, 0.1249], ["N", 0.5, 0.3333, 0.1249], ["N", 0.6667, 0.6667, 0.1249], ["N", 0.8333, 1.0, 0.1249], ["N", 0.6667, 0.1667, 0.1249], ["N", 0.8333, 0.5, 0.1249], ["N", 0.0, 0.8333, 0.1249], ["N", 1.0, 0.3333, 0.1249], ["Ga", 0.1667, 0.6667, 0.1668], ["Ga", 0.3333, 1.0, 0.1668], ["Ga", 0.1667, 0.1667, 0.1668], ["Ga", 0.3333, 0.5, 0.1668], ["Ga", 0.5, 0.8333, 0.1668], ["Ga", 0.5, 0.3333, 0.1668], ["Ga", 0.6667, 0.6667, 0.1668], ["Ga", 0.8333, 1.0, 0.1668], ["Ga", 0.6667, 0.1667, 0.1668], ["Ga", 0.8333, 0.5, 0.1668], ["Ga", 0.0, 0.8333, 0.1668], ["Ga", 1.0, 0.3333, 0.1668], ["N", 0.0, 0.5, 0.1806], ["N", 0.1667, 0.8333, 0.1806], ["N", 0.0, 0.0, 0.1806], ["N", 0.1667, 0.3333, 0.1806], ["N", 0.3333, 0.6667, 0.1806], ["N", 0.3333, 0.1667, 0.1806], ["N", 0.5, 0.5, 0.1806], ["N", 0.6667, 0.8333, 0.1806], ["N", 0.5, 0.0, 0.1806], ["N", 0.6667, 0.3333, 0.1806], ["N", 0.8333, 0.6667, 0.1806], ["N", 0.8333, 0.1667, 0.1806], ["Ga", 0.0, 0.5, 0.2225], ["Ga", 0.1667, 0.8333, 0.2225], ["Ga", 0.0, 0.0, 0.2225], ["Ga", 0.1667, 0.3333, 0.2225], ["Ga", 0.3333, 0.6667, 0.2225], ["Ga", 0.3333, 0.1667, 0.2225], ["Ga", 0.5, 0.5, 0.2225], ["Ga", 0.6667, 0.8333, 0.2225], ["Ga", 0.5, 0.0, 0.2225], ["Ga", 0.6667, 0.3333, 0.2225], ["Ga", 0.8333, 0.6667, 0.2225], ["Ga", 0.8333, 0.1667, 0.2225], ["N", 0.1667, 0.6667, 0.2362], ["N", 0.3333, 1.0, 0.2362], ["N", 0.1667, 0.1667, 0.2362], ["N", 0.3333, 0.5, 0.2362], ["N", 0.5, 0.8333, 0.2362], ["N", 0.5, 0.3333, 0.2362], ["N", 0.6667, 0.6667, 0.2362], ["N", 0.8333, 1.0, 0.2362], ["N", 0.6667, 0.1667, 0.2362], ["N", 0.8333, 0.5, 0.2362], ["N", 0.0, 0.8333, 0.2362], ["N", 1.0, 0.3333, 0.2362], ["H", 0.3333, 1.0, 0.258], ["H", 0.1667, 0.1667, 0.258], ["H", 0.3333, 0.5, 0.258], ["H", 0.5, 0.8333, 0.258], ["H", 0.6667, 0.6667, 0.258], ["H", 0.6667, 0.1667, 0.258], ["H", 0.8333, 0.5, 0.258], ["H", 0.0, 0.8333, 0.258], ["H", 1.0, 0.3333, 0.258], ["N", 0.8469, 0.6845, 0.6404], ["O", 0.6826, 0.5183, 0.685], ["O", 0.3022, 0.1697, 0.9616], ["Zr", 0.7452, 0.7622, 0.7744], ["N", 0.2693, 0.3005, 0.857], ["O", 0.0157, 0.0186, 0.8507], ["Mg", 0.3169, 0.9562, 0.8167], ["Zr", 0.8017, 0.902, 0.8586], ["O", 0.5181, 0.0005, 0.6383], ["Mg", 0.6497, 0.1187, 0.7846], ["Mg", 0.0022, 0.4594, 0.8741], ["O", 0.1643, 0.0067, 0.6981], ["Mg", 0.6204, 0.5958, 0.8293], ["O", 0.8342, 0.3143, 0.8525], ["O", 0.6874, 0.8092, 0.8133], ["N", 0.6698, 0.3337, 0.643], ["Zr", 0.5066, 0.3102, 0.8005], ["O", 0.637, 0.9463, 0.8556], ["O", 0.1662, 0.5207, 0.69], ["O", 0.4587, 0.6169, 0.845], ["Mg", 0.639, 0.1425, 0.9457], ["O", 0.6751, 0.3201, 0.9596], ["N", 0.3239, 0.6671, 0.7954], ["Mg", 0.9466, 0.103, 0.7771], ["N", 0.247, 0.8407, 0.7423], ["O", 0.7798, 0.4006, 0.7312], ["N", 0.8388, 0.1619, 0.9562], ["Zr", 0.8062, 0.9835, 0.9277], ["N", 0.4875, 0.4877, 0.9589], ["Mg", 0.1713, 0.1548, 0.8258], ["N", 0.1517, 0.849, 0.9627], ["Zr", 0.4959, 0.8173, 0.8236], ["O", 0.0944, 0.8167, 0.9053], ["O", 0.3414, 0.1937, 0.642], ["N", 0.0168, 0.0472, 0.9294], ["Mg", 0.1677, 0.6668, 0.6584], ["Zr", 0.9561, 0.3164, 0.819], ["Zr", 0.3332, 0.5066, 0.6706], ["N", 0.4863, 0.9609, 0.8008], ["O", 0.1587, 0.8258, 0.6394], ["O", 0.8426, 0.183, 0.6423], ["Zr", 0.8368, 0.5179, 0.6591], ["O", 0.8081, 0.7219, 0.8516], ["Mg", 0.1759, 0.1762, 0.6632], ["Mg", 0.8154, 0.4766, 0.9379], ["O", 0.182, 0.3467, 0.6426], ["O", 0.8938, 0.1147, 0.7381], ["O", 0.0086, 0.6328, 0.8586], ["Mg", 0.4297, 0.8549, 0.7627], ["O", 0.0119, 0.1657, 0.6859], ["Zr", 0.0229, 0.8473, 0.6644], ["N", 0.9472, 0.9175, 0.7628], ["Mg", 0.6654, 0.6668, 0.6591], ["O", 0.0113, 0.5099, 0.9591], ["Mg", 0.0201, 0.3395, 0.6634], ["Mg", 0.8083, 0.5811, 0.7197], ["O", 0.5114, 0.1781, 0.6935], ["Mg", 0.2125, 0.7743, 0.8816], ["Zr", 0.9891, 0.0196, 0.7205], ["Zr", 0.3413, 0.9879, 0.7116], ["Zr", 0.2953, 0.4669, 0.7957], ["O", 0.974, 0.6423, 0.7481], ["Mg", 0.1368, 0.6997, 0.9382], ["N", 0.3418, 0.6689, 0.6412], ["Mg", 0.6513, 0.1563, 0.6618], ["N", 0.8749, 0.0992, 0.8862], ["Zr", 0.002, 0.3341, 0.9382], ["O", 0.6569, 0.6135, 0.7393], ["Mg", 0.5988, 0.2484, 0.7338], ["Zr", 0.6403, 0.6205, 0.9309], ["Zr", 0.7014, 0.1237, 0.8776], ["Zr", 0.4367, 0.2937, 0.8783], ["Mg", 0.0757, 0.8248, 0.7668], ["O", 0.9029, 0.3934, 0.9096], ["N", 0.4821, 0.4787, 0.7913], ["O", 0.5887, 0.4048, 0.8411], ["N", 0.0083, 0.002, 0.6413], ["Zr", 0.1665, 0.9906, 0.9342], ["O", 0.6256, 0.0154, 0.9139], ["O", 0.5905, 0.2286, 0.8832], ["N", 0.1414, 0.4703, 0.8433], ["N", 0.3736, 0.3739, 0.696], ["Zr", 0.311, 0.4875, 0.872], ["O", 0.798, 0.6331, 0.9579], ["Mg", 0.6545, 0.7587, 0.7153], ["O", 0.5153, 0.6852, 0.6861], ["O", 0.0017, 0.4932, 0.6409], ["Zr", 0.3225, 0.3384, 0.9378], ["O", 0.1041, 0.2566, 0.801], ["O", 0.6713, 0.8404, 0.64], ["O", 0.6727, 0.303, 0.787], ["O", 0.7623, 0.8116, 0.899], ["O", 0.6698, 0.007, 0.6861], ["O", 0.3328, 0.1384, 0.8152], ["O", 0.8218, 0.1383, 0.7997], ["O", 0.1497, 0.3539, 0.9056], ["Zr", 0.5012, 0.3305, 0.6682], ["Zr", 0.4441, 0.4362, 0.7397], ["Mg", 0.8362, 0.4779, 0.7716], ["O", 0.985, 0.4821, 0.7976], ["Mg", 0.7346, 0.4184, 0.8694], ["N", 0.4553, 0.4626, 0.9013], ["O", 0.5444, 0.0526, 0.7415], ["O", 0.4965, 0.5003, 0.6416], ["O", 0.7554, 0.5426, 0.9037], ["N", 0.646, 0.8067, 0.9522], ["Mg", 0.9063, 0.7158, 0.8876], ["Mg", 0.4746, 0.842, 0.9339], ["Mg", 0.9343, 0.7077, 0.8258], ["O", 0.1734, 0.3586, 0.9623], ["Zr", 0.4891, 0.8386, 0.6625], ["O", 0.2795, 0.4455, 0.7533], ["N", 0.2811, 0.1573, 0.9041], ["O", 0.7959, 0.6295, 0.7944], ["N", 0.8488, 0.8688, 0.6943], ["N", 0.0008, 0.6647, 0.689], ["Mg", 0.6974, 0.0268, 0.7278], ["O", 0.3273, 0.833, 0.6877], ["O", 0.29, 0.7136, 0.9134], ["Zr", 0.117, 0.6499, 0.7206], ["O", 0.1187, 0.8061, 0.8069], ["Zr", 0.1615, 0.6445, 0.82], ["Zr", 0.0931, 0.155, 0.8876], ["Zr", 0.8461, 0.0119, 0.6623], ["O", 0.6246, 0.8427, 0.7495], ["O", 0.3141, 0.8093, 0.846], ["O", 0.483, 0.9778, 0.9619], ["O", 0.4485, 0.2691, 0.7529]]}, "definitions": "The barrier for holes is the channel's valence edge less the insulator's, and that for electrons is the insulator's conduction edge less the channel's. By our own rule, the glass's valence edge passes over one filled level for every 20 anions, which in oxides usually puts it 0.2 to 0.7 eV under the highest, and with nitrogen can put it further. Its conduction edge passes over up to as many empty levels that are spread over fewer than ten atoms.", "run_times": ["r²SCAN and HSE06 on the channel's crystal (4 atoms): 11 s on 16 vCPUs (Intel Xeon).", "melt, quench and vibrations of the glass with PET-MAD, 6 runs (115 atoms): 2,137 to 2,238 s each on 4 vCPUs (AMD EPYC).", "r²SCAN relaxation of the glass in the DFT code, 6 runs (115 atoms): 210 to 1,038 s each on 16 vCPUs (AMD EPYC, Intel Xeon).", "levels of the glass in the DFT code, once with HSE06 and twice with dielectric-dependent PBE0, 6 runs (115 atoms): 276 to 487 s each on 16 vCPUs (AMD EPYC, Intel Xeon).", "melt and quench of the insulator on the channel with PET-MAD, 10 runs (296 atoms): 733 to 1,721 s each on 16 vCPUs (AMD EPYC, Intel Xeon).", "r²SCAN relaxation of the stack in the DFT code, 10 runs (386 atoms): 341 to 924 s each on 16 vCPUs (AMD EPYC, Intel Xeon)."]}